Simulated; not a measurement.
{"formula": "HgZn2Se3", "space_group": "Cc", "property": "lattice thermal conductivity", "of": {"temperature_K": 600}, "method": {"name": "the phonons' Boltzmann equation with three-phonon, four-phonon and isotope scattering, and wave-like tunnelling between branches, on forces from r²SCAN+rVV10", "program": "The DFT code, phono3py 4.13 and FourPhonon 1.3, with our own scripts for the force constants", "known_error": "In our tests near 300 K, some in PBEsol, crystals that were too anharmonic for this method or had imaginary modes came out at 0.3 to 4 times the measured value."}, "notes": ["Hg and Zn are ordered here on sites with like surroundings, over which a real sample may mix them at random. The conductivity is the ordered model's. Scattering by disorder is left out, so the disordered alloy's may be several times lower, above all where it mixes unlike masses.", "An element's sites are numbered in the order in which the structure lists them.", "Wavevectors q are in the reciprocal axes of the conventional cell. After ≡ comes the shortest equivalent one.", "The values leave out spin–orbit coupling.", "The remaining notes are on the crystal's structure and ground state.", "Without spin–orbit coupling, a narrow gap in r²SCAN+rVV10 of a compound of Sb, Te, Hg or Tl can be too wide as well as too narrow.", "With spin–orbit coupling a gap in r²SCAN+rVV10 is usually too narrow, so it needn't be nearer the real one than the gap without."], "caution": "Some of these results are doubtful; see the notes after them.", "values": {"conductivity_W_per_m_K": null}, "structure": {"cell": {"a": 7.094, "b": 12.335, "c": 7.073, "beta": 109.09}, "sites": [["Hg", "4a", 0, 0.0873, 0], ["Zn", "4a", 0.0025, 0.417, 0.0037], ["Zn", "4a", 0.0034, 0.2545, 0.5056], ["Se", "4a", 0.1055, 0.4184, 0.3698], ["Se", "4a", 0.1379, 0.2629, 0.8726], ["Se", "4a", 0.1405, 0.0947, 0.3961]], "relaxed_in": "r²SCAN+rVV10", "starting_structure": "a calculated one from the Alexandria database"}, "ground_state": {"method": "r²SCAN+rVV10", "program": "dft", "energy_above_hull_meV_per_atom": 15, "magnetic_order": "none"}, "notes_on_the_results": {"notes": ["The conductivity isn't settled, since in displacements as large as thermal motion's at 600 K the cubic forces are 31.9% of the harmonic ones, and we trust force constants of the lattice at rest only up to 30%. The fitted force constants give no imaginary phonon.", "Its phonons' widths are on average 8.3% of their frequencies, where we trust this perturbation theory only up to 8%. Without four-phonon scattering, whose calculated rates are unsure once they are so high, the mean width would be 5.3%. The solution itself came to 0.76 W/(m K), as a mean over directions. That and the figures below may be far off, and count as no values. In our tests, crystals that were too anharmonic mostly came out at 0.4 to 0.9 times their measured conductivities, but CuI at 4 times. The force constants were fitted to the forces in 142 randomly displaced supercells, with Born charges found by perturbation theory with r²SCAN.", "By direction, the solution came to 0.76 W/(m K) along a, 0.68 along b and 0.84 along c.", "The heat capacity is 1.68 MJ/(m³ K). In displacements as large as classical thermal motion's, the cubic forces are 32% of the harmonic ones. The strongest bonds set that figure, which says little of a loosely held atom. Over all the modes, most of which carry little heat, the phonons' widths are on average 8.3% of their frequencies, and would be 5.3% without four-phonon scattering. Four-phonon collisions make 36% of the scattering of those that carry the heat.", "Half of the heat is carried by phonons below 23 cm⁻¹, and nine tenths below 100, in a spectrum that reaches 240. Half is carried by free paths of over 17 nm, in modes that hold 0.40% of the heat capacity. Half is carried by phonons that are faster than 1.8 km/s, and half by those that live longer than 7.2 ps. These medians follow whichever modes still carry the heat, so more scattering can raise them.", "By frequency, in steps of 20 cm⁻¹ from zero, the shares of the heat are 41, 18, 6, 9, 15 and 7%, with 4% above 120. By branch, counted from the lowest at each wavevector, the first 6 carry 23, 24, 10, 1, 2 and 1%, and the other 30 together 40%.", "These are the 8 modes with the largest shares of the heat on this mesh of 810 wavevectors, each with its number of equivalent wavevectors, its frequency, speed and lifetime, and their joint share: branch 3 at q = (0, 1/5, 0), ×2, 20 cm⁻¹, 3.6 km/s, 25 ps, 3.7%; branch 2 at q = (0, 0, 1/9), ×2, 9 cm⁻¹, 1.7 km/s, 110 ps, 3.5%; branch 2 at q = (1/9, 0, 0), ×2, 9 cm⁻¹, 1.8 km/s, 85 ps, 2.9%; branch 2 at q = (1/9, 1/5, 0), ×4, 16 cm⁻¹, 2.1 km/s, 33 ps, 2.9%; branch 1 at q = (0, 1/5, 0), ×2, 8 cm⁻¹, 1.4 km/s, 120 ps, 2.6%; branch 2 at q = (0, 1/5, 1/9), ×4, 17 cm⁻¹, 2.1 km/s, 28 ps, 2.4%; branch 2 at q = (1/9, 0, −1/9), ×2, 13 cm⁻¹, 1.9 km/s, 55 ps, 2.4%; branch 1 at q = (1/9, 0, 0), ×2, 9 cm⁻¹, 1.7 km/s, 77 ps, 2.4%. The modes nearest Γ also stand for the longer waves that the mesh misses, so their shares, and those of the lowest frequencies, depend on the mesh. The four-phonon rates are sampled at random, so the lifetime and share of a mode that is scattered mostly that way can be far off.", "It would be 56% higher without four-phonon scattering, the same with one isotope of each element, and the same by relaxation times, which treat every collision as resisting the flow. Tunnelling between modes gives 25% of it, or 0.19 W/(m K), which is left out of the shares of the heat above. Our own correction for the longest sound waves, which phono3py's mesh samples poorly, gives 12% of the conductivity. In grains of 100 nm, whose walls scatter every phonon, it is 0.61 W/(m K), or 80% as much. That includes 0.19 W/(m K) of tunnelling, which was calculated again with the walls' scattering added to the modes' widths. Of the heat in those grains, tunnelling aside, half is carried below 53 cm⁻¹ and nine tenths below 106, and the lowest three branches carry 43%. With tunnelling, the conductivity within such a grain is 0.60 W/(m K) along a, 0.54 along b and 0.68 along c. Tunnelling isn't calculated again for the mean values without four-phonon scattering and with one isotope of each element, but is held at 0.19 W/(m K).", "By the fitted force constants, the lowest optical mode at Γ is 28 cm⁻¹, moving the atoms mostly along a, with 74% of its kinetic energy on Hg and 20% on Se (13% on Se1); and the lowest mode of the waves that double the cell, at the zone-boundary point q = (1, 0, 0) ≡ (0, 1, 0), is 24 cm⁻¹, moving the atoms mostly along c, with 80% of its kinetic energy on Hg and 18% on Se (16% on Se3). Under 40 cm⁻¹ the fit can be off by tens of cm⁻¹, and can hide a weak instability. A mode can be low because its atoms are heavy, so these shares needn't show which atom is held most loosely.", "At 600 K its phonons are strongly damped. Heat then also shifts their frequencies, which is left out, and can change the value by a third or more.", "A separate calculation of its harmonic spectrum, by frozen waves, found no imaginary mode at its own wavevectors."]}, "run_times": {"this_property": ["Drawing of randomly displaced supercells: 2 s on 4 vCPUs (AMD EPYC).", "r²SCAN+rVV10 single point, 146 runs: from 11 s (36 atoms, 6 k-points) to 40 s (60 atoms, 12 k-points) on 16 vCPUs (AMD EPYC), summing to 50 min.", "r²SCAN DFPT permittivity and Born charges with their ground state (12 atoms, 100 k-points, further k-points of its own for the field's response): 8 s on one H100 GPU.", "phono3py and FourPhonon, phonon Boltzmann transport with three-phonon scattering and randomly sampled four-phonon processes, after a fit of force constants to given forces (12 atoms, 810 three-phonon q-points): 8.7 min on 16 vCPUs (AMD EPYC).", "Together these used 16 vCPU-hours and 8 s of an H100."]}}